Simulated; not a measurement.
{"formula": "BaTiO3", "space_group": "Pm-3m", "property": "lattice thermal conductivity", "of": {"temperature_K": 300}, "method": {"name": "harmonic phonons by finite displacements in r²SCAN", "program": "Our DFT code for the forces and phonopy 4.13 for the interpolation, with our own scripts for the force constants and sums", "known_error": "In our tests of r²SCAN, 11 of 136 crystals with a measured structure had an imaginary mode, and in 7 crystals whose lowest mode was at 20i to 73i cm⁻¹, VASP's lay within 9 cm⁻¹ of it."}, "notes": ["The remaining notes are on the crystal's structure and ground state.", "A measured crystal that otherwise matches it is reported with a distortion to a lower symmetry, which the calculated one lacks.", "The crystal lies 9 meV per atom above another structure of this formula, a measured one (COD 9016624) in space group R3m.", "A real form can lie above another if it is made at high pressure or temperature. DFT can also misrank two forms, as r²SCAN puts rutile above anatase, and hcp Co above bcc.", "The gap in r²SCAN is typically 20 to 30% too narrow, by our tests."], "caution": "Some of these results are doubtful; see the notes after them.", "structure": {"cell": {"a": 3.994}, "sites": [["Ba", "1a", 0, 0, 0], ["Ti", "1b", 0.5, 0.5, 0.5], ["O", "3c", 0, 0.5, 0.5]], "relaxed_in": "r²SCAN", "starting_structure": "a guess, made by putting other elements into a known structure and scaling its cell"}, "values": {"conductivity_W_per_m_K": null}, "ground_state": {"method": "r²SCAN", "program": "our DFT code", "energy_above_hull_meV_per_atom": 9, "magnetic_order": "none"}, "notes_on_the_results": {"notes": ["No conductivity was calculated, since the Boltzmann equation needs every phonon to be real.", "There are imaginary modes at 4 of the 6 wavevectors that were calculated. The lowest calculated mode is 226i cm⁻¹ at Γ. It has 55% of its kinetic energy on O and 45% on Ti. So the crystal would distort at 0 K, unless zero-point motion prevents it. Heat can make such a structure stable, which harmonic phonons can't show.", "The remaining notes are on the crystal's structure and ground state.", "The crystal's relaxation began in space group I4/mcm with 10 atoms in the primitive cell, and ended within 0.03 Å of the higher symmetry of space group Pm-3m."]}, "run_times": {"this_property": ["Our DFT code, r²SCAN single point, 5 runs (5 atoms, 8×8×8 k-mesh): 5 to 21 s each on 4 vCPUs (AMD EPYC), summing to 84 s.", "Our DFT code, r²SCAN single point, 11 runs: from 6 s (10 atoms, 256 k-points) to 22 s (20 atoms, 128 k-points) on 16 vCPUs (AMD EPYC), summing to 2.7 min.", "Our DFT code, r²SCAN DFPT permittivity and Born charges with their ground state (5 atoms, 256 k-points, further k-points of its own for the field's response): 9 s on 4 vCPUs (AMD EPYC).", "phonopy, phonon spectrum and thermal properties from given force constants (5 atoms): 1 s on 4 vCPUs (Intel Xeon).", "phonopy, phonon density of states from given force constants (5 atoms): 2 s on 4 vCPUs (Intel Xeon).", "Together these used 50 vCPU-minutes."]}}